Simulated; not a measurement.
{"formula": "Li(H2SeO3)(HSeO3)", "space_group": "Pc", "property": "relaxed structure and ground state", "method": {"name": "revPBE+D3", "program": "dft", "in_general": "The crystal is relaxed with density functional theory in a plane-wave PAW code, using revPBE+D3, with spin. That is revPBE, a GGA functional, with the D3(BJ) correction for dispersion forces. DFT starts from a learned potential's guess (PET-MAD or PET-OMat) where that lies near the starting structure, and from the starting structure too where the guess goes far. A few collinear magnetic orders are tried wherever a moment survives, and the relaxation keeps the starting symmetry unless such an order lowers it. All this is at 0 K, for perfectly ordered crystals, without zero-point energy, spin–orbit coupling or a Hubbard U."}, "structure": {"cell": {"a": 5.461, "b": 7.887, "c": 7.102, "beta": 122.05}, "sites": [["Li", "2a", 0, 0.2419, 0], ["H", "2a", 0.014, 0.3927, 0.6092], ["H", "2a", 0.5076, 0.2295, 0.5565], ["H", "2a", 0.9067, 0.1455, 0.3343], ["Se", "2a", 0.3367, 0.1006, 0.7756], ["Se", "2a", 0.6154, 0.3946, 0.2295], ["O", "2a", 0.0786, 0.0242, 0.5225], ["O", "2a", 0.1835, 0.2788, 0.8072], ["O", "2a", 0.4116, 0.2937, 0.3052], ["O", "2a", 0.5917, 0.1998, 0.7172], ["O", "2a", 0.8059, 0.2241, 0.1957], ["O", "2a", 0.9046, 0.482, 0.4832]], "relaxed_in": "revPBE+D3", "starting_structure": "a measured one, of the deuterated compound, from the Crystallography Open Database", "before_relaxation": {"space_group": "Pc", "cell": {"a": 5.447, "b": 7.903, "c": 7.148, "beta": 122.41}, "sites": [["Li", "2a", 0, 0.2433, 0], ["H", "2a", 0.0133, 0.3876, 0.6077], ["H", "2a", 0.4988, 0.2275, 0.5542], ["H", "2a", 0.9005, 0.1484, 0.3247], ["Se", "2a", 0.3295, 0.1008, 0.7674], ["Se", "2a", 0.6189, 0.3946, 0.2291], ["O", "2a", 0.0779, 0.0248, 0.519], ["O", "2a", 0.1717, 0.2737, 0.7975], ["O", "2a", 0.4168, 0.2912, 0.299], ["O", "2a", 0.5755, 0.2012, 0.7121], ["O", "2a", 0.8042, 0.2299, 0.1921], ["O", "2a", 0.9005, 0.4781, 0.4757]]}}, "values": {"volume_Å3_per_atom": 10.8, "density_g_per_cm3": 3.38, "formation_energy_eV_per_atom": -1.023, "band_gap_eV": 4.33, "least_direct_gap_eV": 4.42, "magnetic_order": "none"}, "measured": ["Measured at an unlisted temperature: a = 5.447 Å, b = 7.903 Å, c = 7.148 Å and β = 122.41° (Liminga and Tellgren, Acta Crystallographica B 38, 1551, 1982; COD 2107041). That crystal had deuterium in place of hydrogen. The relaxed volume is 0.2% smaller. In the measured cell, the relaxed fractional coordinates put every atom within 0.07 Å of its measured place."], "notes_on_the_results": {"notes": ["Relaxed Li(H₂SeO₃)(HSeO₃): space group Pc, 24 atoms in the primitive cell, 10.80 Å³ per atom, 3.38 g/cm³", "Neighbours: Li has 6 O at 2.09 to 2.23 Å [LiO₆ octahedron, angles 85 to 93°]. H1, H2 and H3 have 1 O at 1.01 to 1.04 Å, and face 1 O at 1.50 to 1.65 Å (O–H···O 172 to 174°). Se1 and Se2 have 3 O at 1.67 to 1.83 Å [SeO₃ trigonal pyramid]. O1, O2 and O3 have 1 H at 1.50 to 1.65 Å on another atom, 1 Se at 1.67 to 1.71 Å and 1 Li at 2.10 to 2.18 Å. O4, O5 and O6 have 1 H at 1.01 to 1.04 Å, 1 Se at 1.79 to 1.83 Å and 1 Li at 2.09 to 2.23 Å.", "Formation energy: −1.023 eV per atom, from bcc Li (space group Im-3m), H₂ molecules, trigonal Se (space group P3_121) and O₂ molecules.", "Magnetism: no moments survive from a start with parallel spins.", "Band gap (revPBE+D3): 4.33 eV, indirect, from the zone-boundary point k = (0.5, 0, 0) to the zone-boundary point k = (0.5, 0.5, 0). The least direct gap is 4.42 eV, at a point near k = (0.5, 0.33, 0). Here k is in the reciprocal axes of the conventional cell."]}, "run_times": {"this_calculation": ["The learned potential PET-MAD, first guess at the structure, which DFT may not use (24 atoms): 11 s on 4 vCPUs (Intel Xeon).", "revPBE+D3 single point, 2 runs (24 atoms): 15 s (40 k-points, spin-polarised) and 21 s (144 k-points) on 4 vCPUs (AMD EPYC).", "revPBE+D3 relaxation (24 atoms, 40 k-points, 10 steps): 27 s on 16 vCPUs (AMD EPYC).", "revPBE+D3 single point with band energies (24 atoms, 40 k-points, bands at 109 k-points): 15 s on 16 vCPUs (AMD EPYC).", "revPBE+D3 single point with band energies, 2 runs (24 atoms, 40 k-points): 14 s (bands at 49 k-points) and 14 s (bands at 37 k-points) on 4 vCPUs (AMD EPYC).", "s-dftd3, D3 dispersion energies at several volumes (24 atoms): 1 s on 4 vCPUs (Intel Xeon).", "Together these used 16 vCPU-minutes."]}}